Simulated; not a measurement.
{"formula": "Ni2FeGeO6", "space_group": "P1", "property": "dielectric response", "method": {"name": "r²SCAN+U (U = 2.4 eV on Ni and 2.5 eV on Fe) finite displacements for the vibrations and the Born charges, by forces and Berry phases, and HSE06 perturbation theory for the electronic permittivity, at 0 K, in its magnetic order", "program": "dft", "known_error": "In our tests of this method on magnetic insulators in which HSE06 gave a value, most of them with a U, the electronic permittivity was typically 5% from the measured one (12 crystals, whose mean errors reached 10%), and the static one typically 7% (15, many measured at room temperature, whose mean errors reached 21%)."}, "notes": ["Perturbation theory here doesn't take r²SCAN with spin, so the electronic permittivity is HSE06's, on the same structure.", "The indices and the reflectance, at normal incidence, hold well below the gap and above the vibrations, and the polarisability is by Clausius and Mossotti's relation. A single permittivity is a mean over directions, and the single index and the reflectance follow from the mean electronic permittivity. The principal indices are listed lowest first, and the birefringence is their spread.", "Tensors have x along a and y in the plane of a and b, and a Born tensor is that of the atom at its site's listed position, with a row for each direction of the field. An element's sites are numbered in the structure's order.", "The listed frequencies are harmonic, at Γ and transverse, with each degenerate set given once. Stability away from Γ wasn't calculated.", "The static permittivity is for a cell that keeps its shape, so it leaves out any part from a piezoelectric strain.", "The remaining notes are on the crystal's structure and ground state.", "In our tests on oxides, the gap in r²SCAN with a U missed measured ones by 0.5 eV on average, and was about as often too wide as too narrow.", "r²SCAN+U can choose the wrong magnetic order, or give one to a crystal that really has none."], "caution": "Some of these results are doubtful; see the notes after them.", "values": {"static_permittivity": 14.1, "electronic_permittivity": 5.88, "ionic_permittivity": 8.19, "refractive_index": 2.42, "principal_refractive_indices": [2.246, 2.458, 2.56], "birefringence": 0.314, "reflectance_below_the_gap": 0.173, "electronic_polarisability_Å3_per_formula_unit": 14.2, "static_permittivity_tensor": [[14.2, 0.6, -0.4], [0.6, 13.6, -0.6], [-0.4, -0.6, 14.5]], "electronic_permittivity_tensor": [[6.35, 0.43, -0.16], [0.43, 5.62, 0.46], [-0.16, 0.46, 5.67]], "born_charges_e": [{"site": "Ni1", "mean": 2.14, "tensor": [[2.42, 0.42, 0.26], [0.01, 2.09, 0.02], [-0.2, -0.13, 1.92]]}, {"site": "Ni2", "mean": 2.09, "tensor": [[2.11, 0.08, -0.13], [0.1, 1.93, 0.14], [-0.09, 0.03, 2.22]]}, {"site": "Fe", "mean": 4.01, "tensor": [[3.94, 0.51, -0.15], [0.21, 3.77, 0.43], [-0.08, -0.07, 4.3]]}, {"site": "Ge", "mean": 4.28, "tensor": [[4.7, 0.47, -0.04], [-0.57, 4.65, -0.65], [-0.12, 0.08, 3.49]]}, {"site": "O1", "mean": -2.03, "tensor": [[-1.39, -0.41, -0.64], [-0.07, -2.68, 0.02], [-0.52, 0.1, -2.0]]}, {"site": "O2", "mean": -2.25, "tensor": [[-2.7, -0.51, 0.8], [-0.1, -2.15, 0.67], [0.71, 0.9, -1.9]]}, {"site": "O3", "mean": -2.23, "tensor": [[-2.25, 0.28, 0.59], [0.37, -2.1, 0.03], [0.79, 0.11, -2.34]]}, {"site": "O4", "mean": -2.24, "tensor": [[-2.59, -0.29, -0.42], [-0.25, -2.05, 0.16], [-0.72, -0.03, -2.09]]}, {"site": "O5", "mean": -1.87, "tensor": [[-2.16, -0.25, -0.1], [0.03, -1.49, -0.36], [0.13, -0.18, -1.97]]}, {"site": "O6", "mean": -1.89, "tensor": [[-2.07, -0.29, -0.18], [0.27, -1.96, -0.46], [0.11, -0.81, -1.64]]}], "infrared_active_frequencies_cm-1": [188, 224, 234, 238, 242, 253, 301, 304, 313, 316, 353, 361, 379, 392, 424, 438, 444, 473, 527, 530, 544, 552, 555, 578, 651, 657, 707], "permittivity_that_each_adds": [0.05, 0.46, 0.54, 0.33, 0.44, 0.22, 0.64, 0.48, 0.54, 0.18, 0.21, 0.57, 0.05, 0.42, 0.17, 0.04, 0.06, 0.67, 0.7, 0.13, 0.34, 0.6, 0.21, 0.09, 0.03, 0.02, 0.02], "other_optical_frequencies_cm-1": [], "highest_polar_longitudinal_frequency_cm-1": 724}, "structure": {"cell": {"a": 4.903, "b": 4.94, "c": 5.297, "alpha": 62.76, "beta": 89.77, "gamma": 61.31}, "sites": [["Ni", "1a", 0, 0, 0], ["Ni", "1a", 0.4908, 0.0209, 0.4693], ["Fe", "1a", 0.2074, 0.5914, 0.6063], ["Ge", "1a", 0.6923, 0.6103, 0.0765], ["O", "1a", 0.0664, 0.1421, 0.2629], ["O", "1a", 0.2937, 0.1032, 0.7978], ["O", "1a", 0.4214, 0.5109, 0.2845], ["O", "1a", 0.5954, 0.512, 0.7916], ["O", "1a", 0.798, 0.797, 0.2692], ["O", "1a", 0.9008, 0.8094, 0.7978]], "relaxed_in": "r²SCAN+U (U = 2.4 eV on Ni and 2.5 eV on Fe)", "starting_structure": "a calculated one from the Alexandria database"}, "ground_state": {"method": "r²SCAN+U", "program": "dft", "energy_above_hull_meV_per_atom": 69, "magnetic_order": "antiferromagnetic"}, "notes_on_the_results": {"notes": ["Of the 8.19 that the ions add to the mean permittivity, 0.70 comes from the vibration at 527 cm⁻¹ (kinetic energy 85% O) and 0.67 from that at 473 cm⁻¹ (89% O). The lowest vibration that adds 0.1 or more is at 224 cm⁻¹ (36% Ge, 32% Ni and 24% Fe), and adds 0.46. The polar vibrations' mean frequency, weighted by what each adds and taken over inverse squares, is 327 cm⁻¹.", "The lowest optical vibration's kinetic energy is 49% Ni, 32% Fe and 14% Ge, and the highest one's 99% O.", "Where the gap without exact exchange is narrow or closed, as it is here, HSE06's electronic permittivity can be far off.", "For comparison, the crystal was relaxed again and calculated wholly in PBEsol, with a U of 3.5 eV on Fe and 6.2 eV on Ni. Its volume there is 0.6% larger. Its gap on the k-mesh is then 0.34 eV. That gives a mean electronic permittivity of 13.76 and a static one of 23.4, with the lowest vibration at 178 cm⁻¹. That relaxation, and any run in PBEsol with phonons or Berry phases, count in this record's times, but not in its values."]}, "run_times": {"this_property": ["r²SCAN+U finite-difference Γ-point phonons with their ground state (20 atoms, 200 k-points, spin-polarised): 46 min on 16 vCPUs (Intel Xeon).", "r²SCAN+U single point with Berry-phase polarisation, 61 runs (20 atoms, 280 k-points, spin-polarised): 65 s to 2.5 min each on 16 vCPUs (Intel Xeon), summing to 1.7 h.", "HSE06 single point (20 atoms, 48 k-points, spin-polarised): 13 min on 16 vCPUs (Intel Xeon).", "HSE06 DFPT permittivity and Born charges with their ground state (20 atoms, 48 k-points, further k-points of its own for the field's response, spin-polarised): 17 min on 32 vCPUs (Intel Xeon).", "PBEsol+U single point, 4 runs (20 atoms, spin-polarised): from 36 s (24 k-points, light settings) to 78 s (60 k-points) on 4 vCPUs (Intel Xeon), summing to 3.4 min.", "PBEsol+U single point, 2 runs (20 atoms, spin-polarised): 39 s (192 k-points) and 42 s (200 k-points) on 16 vCPUs (Intel Xeon).", "PBEsol+U search for the lowest filling of the orbitals, 2 runs (20 atoms, 18 k-points, spin-polarised, light settings): 29 to 67 s each on 4 vCPUs (Intel Xeon).", "PBEsol+U relaxation (20 atoms, 96 k-points, spin-polarised, 8 steps): 56 s on 16 vCPUs (Intel Xeon).", "PBEsol+U single point with band energies, 2 runs (20 atoms, 200 k-points, spin-polarised): 47 s (bands at 37 k-points) and 1.9 min (bands at 336 k-points) on 16 vCPUs (Intel Xeon).", "PBEsol+U DFPT Γ-point phonons, permittivity and Born charges with their ground state (20 atoms, 200 k-points, further k-points of its own for the field's response, spin-polarised): 19 min on 16 vCPUs (Intel Xeon).", "Together these used 59 vCPU-hours."]}}